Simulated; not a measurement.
{"formula": "RbGdHgSe3", "space_group": "Cmcm", "property": "orbital make-up of the electronic states", "method": {"name": "r²SCAN+rVV10, with Löwdin's projections of the states", "program": "our DFT code", "known_error": "In our tests on 61 crystals, our DFT code and VASP agreed within 0.05 eV on a centre and 1 point on a share nine times in ten, but another choice of orbitals often changes a share by 10 to 60% of itself, and typically moves a centre by 0.1 eV, or by 0.3 for an early metal's d and 0.7 for a metal's p."}, "notes": ["Our DFT code projects the states on free atoms' orbitals, made orthogonal by Löwdin's method, and our own script averages over energy, so counts and shares are approximate.", "A shell's centre is the mean energy of the middle 80% of its filled states, over all its element's atoms, and its marks are the means around their 10% and 90% points. Its count includes its share of the bonds, so a formally empty shell has one too.", "r²SCAN puts Gd's filled 4f states about 3 eV too high, and its empty ones too low.", "Energies are from the valence-band top, and states are counted down to −12 eV, or −17 for Rb 4p, Gd 5d, Hg 5d and Se 4p. A shell may have gaps between its marks, so its centre is a mean and needn't be a level. Weight in a distant band can pull a mark far out, and the centre too.", "The shares of the highest filled and the lowest empty state are means over any states that are degenerate with them. Those within 0.3 eV can differ, since a flatter band nearby can outweigh that state.", "The d shell of Gd is wide enough to take in part of the neighbours' states, so its weight in the filled states can be too high.", "The remaining notes are on the crystal's structure and ground state.", "The gap in r²SCAN+rVV10 is typically 20 to 30% too narrow, by our tests.", "r²SCAN+rVV10 can choose the wrong magnetic order, or give one to a crystal that really has none."], "caution": "Some of these results are doubtful; see the notes after them.", "structure": {"cell": {"a": 4.255, "b": 15.072, "c": 11.068}, "sites": [["Rb", "4c", 0, 0.254, 0.25], ["Gd", "4a", 0, 0, 0], ["Hg", "4c", 0, 0.5462, 0.25], ["Se", "4c", 0, 0.9326, 0.25], ["Se", "8f", 0, 0.3708, 0.5446]], "relaxed_in": "r²SCAN+rVV10", "starting_structure": "a calculated one, made by putting other elements into a structure from the Materials Project or the Crystallography Open Database and relaxing it with the learned potential PET-OMat"}, "values": {"filled_shells": {"Rb 4p": {"electrons_per_atom": 6.0, "centre_eV": -10.59, "lower_mark_eV": -10.7, "upper_mark_eV": -10.5}, "Gd 5d": {"electrons_per_atom": 1.9, "centre_eV": null, "lower_mark_eV": null, "upper_mark_eV": -1.1}, "Gd 4f": {"electrons_per_atom": 7.1, "centre_eV": -4.61, "lower_mark_eV": -4.7, "upper_mark_eV": -4.5}, "Hg 5d": {"electrons_per_atom": 9.9, "centre_eV": -6.73, "lower_mark_eV": -6.9, "upper_mark_eV": -5.8}, "Se 4p": {"electrons_per_atom": 4.8, "centre_eV": -1.71, "lower_mark_eV": -4.1, "upper_mark_eV": -0.6}}, "shares_within_0.3_eV_of_the_valence_band_top_percent": {"Se 4p": 90, "Hg 5d": 4, "Gd 4f": 3, "Gd 5d": 1, "the rest": 2}, "shares_within_0.3_eV_of_the_conduction_band_bottom_percent": {"Se 4p": 32, "Gd 5d": 3, "Gd 4f": 2, "the rest": 63}, "shares_of_the_highest_filled_state_percent": {"Se 4p": 91, "Hg 5d": 4, "Gd 4f": 4, "the rest": 1}, "shares_of_the_lowest_empty_state_percent": {"Se 4p": 27, "Gd 5d": 3, "the rest": 69}}, "ground_state": {"method": "r²SCAN+rVV10", "program": "our DFT code", "energy_above_hull_meV_per_atom": 4, "magnetic_order": "antiferromagnetic"}, "notes_on_the_results": {"notes": ["Part of Gd 5d lies far down, among the s bands, which pull its lower mark down to −11.3 eV, and can pull its centre too, which comes out at −3.07 eV, so neither is given as a value.", "The highest energy at which Rb 4p holds most of the states is −10.46 eV, and the next band begins 3.50 eV above that.", "The rest of the states lies in shells that aren't named, such as most elements' outer s, or in no orbital, as between the atoms. At the conduction-band bottom it is so large that the named shells are a poor description. Most metals' empty p shells aren't projected on, so their neighbours' counts and shares take in part of that weight.", "These states are calculated without spin–orbit coupling, which would split Gd 4f, Hg 5d, Rb 4p and Se 4p."]}, "run_times": {"this_property": ["Our DFT code, r²SCAN+rVV10 single point with density of states (24 atoms, 36 k-points, 280-point k-mesh for the density of states, spin-polarised): 4.2 min on 16 vCPUs (Intel Xeon)."]}}